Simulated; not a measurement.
{"formula": "Pd3PtAu2", "space_group": "P4/mmm", "property": "Mössbauer parameters", "of": {"nucleus": "197Au"}, "method": {"name": "r²SCAN", "program": "dft", "known_error": "Those of linear gold(I) were 11 to 38% too small, and those of square-planar gold(III) up to 1.9 mm/s off, most of all where the measured one is near zero. These runs use the DFT code's usual PAW data, as the ground state did."}, "notes": ["The hyperfine field rests on the calculated magnetic order, leaves out its orbital and dipolar parts, which can be as large, and isn't given as a value. It has hardly been tested at this nucleus, and may be several times off.", "Spin–orbit coupling is left out, which can move the gradients at and beside Pt and Au. In our tests it moved some heavy elements' by next to nothing, and Bi's in Bi₂Se₃ by over half.", "The gradients are those of the magnetic state, whose order, uneven filling of the orbitals or slight distortion can give a site a gradient or an asymmetry that the structure's symmetry forbids.", "The remaining notes are on the crystal's structure and ground state.", "The magnetic orders were compared without spin–orbit coupling, which is strong on Pt, and can change which is lowest."], "caution": "The crystal's structure or ground state is in some doubt; see the notes after the results.", "values": {"sites": {"Au": {"isomer_shift_mm_per_s": null, "quadrupole_splitting_mm_per_s": 0.05, "Vzz_1e21_V_per_m2": 0.44, "asymmetry": 0, "Vzz_axis": "along c", "contact_hyperfine_field_T": null}}}, "structure": {"cell": {"a": 2.818, "c": 11.944}, "sites": [["Pd", "1a", 0, 0, 0], ["Pd", "2g", 0, 0, 0.34], ["Pt", "1d", 0.5, 0.5, 0.5], ["Au", "2h", 0.5, 0.5, 0.1694]], "relaxed_in": "r²SCAN", "starting_structure": "a calculated one from the Alexandria database"}, "ground_state": {"method": "r²SCAN", "program": "dft", "energy_above_hull_meV_per_atom": 22, "magnetic_order": "ferromagnetic", "kind_of_order_is_decided_in_this_method": false}, "notes_on_the_results": {"notes": ["The parameters are for atoms at rest. Velocities are for the γ ray of 77.3 keV. The splitting has the sign of eQVzz, for the ground level's tabulated quadrupole moment Q of +547 mb (Stone, IAEA, INDC(NDS)-0833, 2021).", "At Au the isomer shift comes out as +0.31 mm/s.", "At Au the calculation gives a contact hyperfine field of −13.0 T, counted as positive along the crystal's net spin moment.", "By Löwdin's projections in the DFT code, Au's d orbitals hold 9.73 electrons, and dxy + dx²−y² − (dxz + dyz)/2 − dz² is 0.00, with z along the axis of Vzz. These counts move charge from anions to cations, so they compare only between sites with like neighbours, and to about 0.03 electron. A positive imbalance makes Vzz more positive, but uneven p orbitals, which aren't counted, often outweigh it.", "The isomer shift is against a source in Pt, from the density at the nucleus by a straight line that is fitted to the measured shifts of 12 sites. It misses those by nearly a fifth of their range, so the shift isn't given as a value.", "The remaining notes are on the crystal's structure and ground state.", "The magnetic order is undecided, since the lowest states are too close to rank with confidence. DFT often gives a metal weak moments that the real one lacks, so this one's may not be real.", "Spin–orbit coupling takes the ground state's density of states at the Fermi level from 0.73 to 0.89 per eV per atom. So large a change may come from a sharp peak, and is then unreliable.", "Spin–orbit coupling takes the ground state's largest spin moment from 0.37 to 0.24 μB."]}, "run_times": {"this_property": ["r²SCAN single point with electric field gradients (6 atoms, 4,232 k-points, spin-polarised): 40 s on 16 vCPUs (Intel Xeon).", "r²SCAN single point with electric field gradients on a coarser k-mesh as a check (6 atoms, 1,944 k-points, spin-polarised): 75 s on 4 vCPUs (Intel Xeon).", "r²SCAN single point (6 atoms, 1,296 k-points, spin-polarised): 91 s on 4 vCPUs (AMD EPYC).", "Together these used 22 vCPU-minutes."]}}